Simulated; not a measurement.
{"formula": "TbIrGe", "space_group": "Pnma", "property": "optical response and colour of a metal", "method": {"name": "r²SCAN", "program": "our DFT code", "known_error": "In our tests on 21 metals, its reflectance near 633 nm missed the measured one by 4 percentage points in the median, but by 19 to 28 in copper, TiN and AuAl₂, and in an earlier test by 38 in VN."}, "notes": ["The spectrum is that of independent particles, without local fields or spin–orbit coupling. The free electrons' damping isn't calculated, but taken as 0.1 eV. The transitions between bands are smeared by 0.1 eV, and their lifetimes, which would smooth peaks and dips, are left out.", "A reflectance is a flat surface's at normal incidence, and the colour is that of its mirror reflection in daylight. They and ε are means over polarisations. The film is free-standing and has that mean ε, and the sunlight is AM1.5G. The sphere is far smaller than the wavelength, and a value for a range is a mean over photon energy.", "The 4f electrons of Tb are held in the core, so every transition from or to them is missing.", "The lowest plasmon is taken as the first energy at which ε₁ rises through zero with an ε₂ under 2, or under 5 if that zero is sharp. The strongest peak of energy loss can lie far higher. Over 8 eV ε₁ often grazes zero, so the plasmon can be many eV wide, and another zero could have counted. Its energy hasn't been tested against measurement.", "The remaining notes are on the crystal's structure and ground state.", "Tb is calculated as trivalent, with its 4f electrons held in the core, so their moment and levels are left out. Its PAW file is pslibrary's, regenerated with an added f projector that was set by agreement with VASP.", "The ground state's values with spin–orbit coupling are our DFT code's without it, plus the changes that VASP finds in r²SCAN, since our DFT code can't add it with our PAW files that hold 4f electrons in the core."], "values": {"unscreened_plasma_energy_of_free_electrons_eV": 2.87, "least_unscreened_plasma_energy_over_polarisations_eV": 2.41, "polarisation_of_plasmon_and_onset": "along b", "lowest_plasmon_eV": 17.26, "interband_onset_eV": null, "reflectance_percent": {"450 nm": 41, "550 nm": 42, "633 nm": 41, "650 nm": 42}, "permittivity_at_633_nm": {"ε1": 6.2, "ε2": 13}, "interband_ε2": {"0.5 eV": 26, "0.75 eV": 22, "1 eV": 26, "1.25 eV": 24, "1.5 eV": 20, "2 eV": 13, "3 eV": 14, "5 eV": 9.1}, "colour_CIELAB": {"L*": 71, "a*": -2, "b*": 0, "C*": 2}, "sunlight_absorbed_by_an_opaque_piece_percent": 52, "daylight_through_a_10_nm_film_percent": 31, "width_of_hyperbolic_range_eV": 0.0, "absorption_of_a_small_sphere_in_water_um2_per_um3": {"400 to 700 nm": 13, "700 to 1350 nm": 5.6}, "mean_interband_ε2_from_800_to_2500_nm": 23}, "structure": {"cell": {"a": 6.904, "b": 4.307, "c": 7.563}, "sites": [["Tb", "4c", 0.002, 0.25, 0.1922], ["Ir", "4c", 0.1594, 0.25, 0.567], ["Ge", "4c", 0.294, 0.25, 0.8919]], "relaxed_in": "r²SCAN", "starting_structure": "a calculated one from the Materials Project"}, "ground_state": {"method": "r²SCAN", "program": "our DFT code", "energy_above_hull_meV_per_atom": 0, "magnetic_order_without_4f_moments": "none"}, "notes_on_the_results": {"notes": ["The free electrons' plasma energy is 2.87 eV (2.4 along a, 3.2 along b and 3.0 along c). The plasmon is given for light polarised along b, where the crystal conducts best. That polarisation's ε₁ first rises through zero at 0.61 eV, but with an ε₂ of 26 that is too damped to count as a plasmon. The lowest zero that is sharp, or has little loss, is the plasmon at 17.26 eV.", "Up to 8 eV, the mean ε₂ of the transitions between bands has a local peak of 26 at 1.1 eV. For light polarised along b, the ε₂ of the transitions between bands is already over 1 at 0.3 eV, the lowest energy that is looked at, so no onset is given. A clear window, in which it stays under 1 just above the plasmon, is looked for only where the plasmon lies under 5 eV.", "At 633 nm, depending on the polarisation, it reflects 40% along a, 43% along b and 41% along c, a contrast of 3 points.", "The absorption of a small sphere of it in water has no strong, clear peak between 0.5 and 5 eV, but rises to 47 μm² per μm³ by 5 eV. The sphere's plasmon needs ε₁ near −3.5 and a small ε₂.", "From 6.29 eV to 7.15 eV, ε₁ is negative for one polarisation and positive for another, and that is the widest of several such stretches. But to count as hyperbolic it has to be larger in size than ε₂ in both, and no such range is 0.05 eV wide. Within that stretch it comes nearest at 6.87 eV, where ε is −0.56 + 7.6i along a, 0.04 + 8.6i along b and 0.60 + 8.0i along c."]}, "run_times": {"this_property": ["Our DFT code, r²SCAN single point with independent-particle optics (12 atoms, 280 k-points, 106 empty bands): 63 min on 4 vCPUs (AMD EPYC)."]}}